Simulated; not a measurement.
{"formula": "Ba(IO3)2·H2O", "space_group": "C2/c", "property": "dielectric response", "method": {"name": "r²SCAN perturbation theory, at 0 K", "program": "dft", "known_error": "In our tests against measurements, in r²SCAN, electronic permittivities of main-group and closed-shell compounds were typically 4% too high (65 crystals), but no tested crystal was molecular or hydrogen-bonded."}, "notes": ["Harmonic stretches of bonds to H lie several per cent above the real ones.", "The indices and the reflectance, at normal incidence, hold well below the gap and above the vibrations, and the polarisability is by Clausius and Mossotti's relation. A single permittivity is a mean over directions, and the single index and the reflectance follow from the mean electronic permittivity. The principal indices are listed lowest first, and the birefringence is their spread.", "Tensors have x along a and y in the plane of a and b, and a Born tensor is that of the atom at its site's listed position, with a row for each direction of the field. An element's sites are numbered in the structure's order.", "The listed frequencies are harmonic, at Γ and transverse, with each degenerate set given once, and a negative one is imaginary. Stability away from Γ wasn't calculated.", "The values leave out spin–orbit coupling.", "The remaining notes are on the crystal's structure and ground state.", "The gap in r²SCAN is typically 20 to 30% too narrow, by our tests."], "caution": "Some of these results are doubtful; see the notes after them.", "structure": {"cell": {"a": 13.22, "b": 8.024, "c": 9.031, "beta": 131.3}, "sites": [["Ba", "4e", 0, 0.14, 0.25], ["H", "8f", 0.033, 0.2647, 0.8625], ["I", "8f", 0.1861, 0.4641, 0.6961], ["O", "4e", 0, 0.8045, 0.25], ["O", "8f", 0.0871, 0.3444, 0.0926], ["O", "8f", 0.1467, 0.0493, 0.6335], ["O", "8f", 0.1847, 0.4076, 0.5007]], "relaxed_in": "r²SCAN", "starting_structure": "a measured one from the Crystallography Open Database"}, "values": {"static_permittivity": null, "electronic_permittivity": 3.21, "ionic_permittivity": null, "refractive_index": 1.79, "principal_refractive_indices": [1.736, 1.781, 1.855], "birefringence": 0.119, "reflectance_below_the_gap": 0.08, "electronic_polarisability_Å3_per_formula_unit": 18.2, "static_permittivity_tensor": null, "electronic_permittivity_tensor": [[3.2, 0, 0.09], [0, 3.01, 0], [0.09, 0, 3.41]], "born_charges_e": [{"site": "Ba", "mean": 2.91, "tensor": [[2.69, 0, 0.14], [0, 3.01, 0], [0.09, 0, 3.04]]}, {"site": "H", "mean": 0.56, "tensor": [[0.43, -0.06, -0.06], [-0.16, 0.38, 0.38], [-0.18, 0.27, 0.87]]}, {"site": "I", "mean": 3.19, "tensor": [[3.22, -0.84, 0.31], [-0.58, 2.77, 0.33], [0.41, 0.46, 3.57]]}, {"site": "O1", "mean": -1.18, "tensor": [[-1.02, 0, 0.03], [0, -1.25, 0], [0.15, 0, -1.27]]}, {"site": "O2", "mean": -1.61, "tensor": [[-1.53, -0.76, -0.59], [-0.14, -1.76, -0.25], [-0.27, -0.22, -1.52]]}, {"site": "O3", "mean": -1.47, "tensor": [[-1.34, 0.19, -0.37], [0.08, -1.17, 0.29], [-0.76, 0.66, -1.91]]}, {"site": "O4", "mean": -1.53, "tensor": [[-1.61, 0.06, 0.61], [0.43, -1.1, -0.55], [0.69, -0.16, -1.89]]}], "infrared_active_frequencies_cm-1": [-15, 64, 68, 82, 87, 99, 111, 124, 137, 153, 154, 183, 183, 227, 256, 307, 319, 337, 362, 373, 383, 520, 623, 703, 746, 754, 758, 789, 808, 814, 1593, 3512, 3581], "permittivity_that_each_adds": null, "other_optical_frequencies_cm-1": [-15, 43, 68, 69, 80, 93, 99, 102, 110, 123, 132, 153, 157, 165, 183, 193, 241, 266, 313, 329, 337, 346, 370, 374, 538, 629, 713, 737, 744, 767, 796, 820, 827, 1590, 3510, 3583], "highest_polar_longitudinal_frequency_cm-1": 3600}, "ground_state": {"method": "r²SCAN", "program": "dft", "energy_above_hull_meV_per_atom": 0, "magnetic_order": "none"}, "notes_on_the_results": {"notes": ["The static permittivity is too unsure to count as a result. A polar vibration, at 15i cm⁻¹, is too near zero to tell whether the crystal would distort, since for such a vibration a real frequency under 31 cm⁻¹ can't be told from an imaginary one. From the electrons and the real vibrations alone, the static permittivity would be 6.56 along b, and from 6.85 to 13.9 in the plane of a and c, with a mean of 9.11. That leaves out a polar vibration that came out imaginary or at zero, so a real crystal's value may be far higher for a field along that vibration's dipole.", "The lowest optical vibration's kinetic energy is 86% O and 12% I, and the highest one's 92% H.", "By site, the lowest vibration's kinetic energy is 47% O1, 26% O2, 12% I and 12% O3.", "The structure's symmetry forbids piezoelectricity."]}, "run_times": {"this_property": ["r²SCAN DFPT Γ-point phonons, permittivity and Born charges with their ground state (24 atoms, 3×3×3 k-mesh, further k-points of its own for the field's response): 44 s on 16 vCPUs (AMD EPYC)."]}}